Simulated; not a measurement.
{"formula": "KLiMgS2", "space_group": "I-4m2", "property": "band gap", "method": {"name": "HSE06, without phonons or spin–orbit coupling, but for the values that name the coupling", "program": "dft", "known_error": "In our tests on crystals other than halides to which it gave 4 to 6 eV, HSE06 missed 14 measured band gaps by 0.4 eV on average, nearly always too narrow, and 28 edges of absorption by as much, either way."}, "notes": ["HSE06's band edges were sought on its k-mesh, at points where the ground state's bands lie at or near their edges, and where its own levels pointed to a narrower gap. So a place that symmetry doesn't fix is usually taken from those bands, and is only rough.", "Coordinates of k are in the reciprocal axes of the conventional cell."], "structure": {"cell": {"a": 4.086, "c": 13.317}, "sites": [["K", "2a", 0, 0, 0], ["Li", "2c", 0, 0.5, 0.25], ["Mg", "2d", 0, 0.5, 0.75], ["S", "4e", 0, 0, 0.3508]], "relaxed_in": "r²SCAN", "starting_structure": "a calculated one, made by putting other elements into a structure from the Materials Project or the Crystallography Open Database and relaxing it with the learned potential PET-OMat"}, "values": {"band_gap_eV": 4.16, "gap_type": "indirect", "valence_top_at": "near k = (0.2, 0.2, 0)", "conduction_bottom_at": "Γ", "least_direct_gap_eV": 4.44, "least_direct_gap_at": "Γ", "band_gap_with_spin_orbit_eV": 4.15}, "ground_state": {"method": "r²SCAN", "program": "dft", "energy_above_hull_meV_per_atom": 0, "band_gap_eV": 3.8, "magnetic_order": "none"}, "notes_on_the_results": {"notes": ["The gap with spin–orbit coupling is HSE06's, less the 0.01 eV that the coupling takes from the gap in r²SCAN on this structure."]}, "run_times": {"this_property": ["HSE06 single point with band energies (5 atoms, 75 k-points, bands at 4 k-points): 9 s on 16 vCPUs (Intel Xeon).", "r²SCAN+SOC single point with band energies (5 atoms, 100 k-points, with a search for the band edges over many further k-points): 12 s on 16 vCPUs (Intel Xeon).", "Together these used 5.6 vCPU-minutes.", "Of these, the runs added for a study of the band edges with spin–orbit coupling (methods run: r²SCAN+SOC) used 3.2 vCPU-minutes.", "A calculation may also rest on runs that weren't added for it."]}}